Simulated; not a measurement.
{"formula": "Na3LiZr2O6", "space_group": "C2/m", "property": "refractive index and optical absorption", "method": {"name": "r²SCAN by independent particles, moved to HSE06's gap, without excitons, local fields, phonons or spin–orbit coupling", "program": "dft", "known_error": "In our tests on 54 crystals with direct gaps over 1.2 eV, it missed the refractive index measured below the gap by 3% on average, while Abbe numbers were about a quarter too high, and absorption near the edge was often only half the measured."}, "notes": ["The onsets share the error of HSE06's gap. In our tests on 19 crystals other than halides to which it gave over 6 eV, HSE06 missed the measured gap, mostly an edge of absorption, by 0.65 eV on average, and was usually too narrow.", "Coordinates of k are in the reciprocal axes of the conventional cell.", "The remaining notes are on the crystal's structure and ground state.", "The gap in r²SCAN is typically 20 to 30% too narrow, by our tests."], "values": {"refractive_index_at_long_wavelengths": 1.83, "electronic_permittivity": 3.36, "refractive_index_at_589_nm": 1.86, "refractive_index_at_589_nm_by_polarisation": {"perpendicular to the ab plane": 1.81, "along b": 1.89, "along a": 1.89}, "birefringence_at_long_wavelengths": 0.08, "birefringence_at_589_nm": 0.086, "abbe_number": 41, "onset_of_direct_absorption_at_1_per_μm_eV": 6.3, "onset_above_band_gap_eV": 0.23, "onset_of_direct_absorption_at_10_per_μm_eV": 6.61, "direct_absorption_at_589_nm_per_μm": 0, "efficiency_of_an_ideal_solar_cell_0.5_μm_thick_by_direct_absorption_percent": 0.0}, "structure": {"cell": {"a": 5.528, "b": 9.554, "c": 5.721, "beta": 108.84}, "sites": [["Na", "2a", 0, 0, 0], ["Na", "4g", 0, 0.3431, 0], ["Li", "2d", 0, 0.5, 0.5], ["Zr", "4h", 0, 0.1675, 0.5], ["O", "4i", 0.2137, 0, 0.7108], ["O", "8j", 0.2489, 0.3215, 0.7103]], "relaxed_in": "r²SCAN", "starting_structure": "a calculated one from the Alexandria database"}, "ground_state": {"method": "r²SCAN", "program": "dft", "energy_above_hull_meV_per_atom": 5, "magnetic_order": "none"}, "notes_on_the_results": {"notes": ["Every transition is moved up by 1.08 eV, which makes the least direct gap 6.10 eV, as in HSE06. The band gap in HSE06 is 6.07 eV, and without phonons nothing is absorbed between the two.", "The transition across r²SCAN's least direct gap, at the zone-boundary point k = (0, 1, 0), is forbidden or nearly so: its Kane energy 2|p|²/m is under 0.01 eV. The first transition at that point whose mean Kane energy is 1 eV or more lies 0.57 eV higher.", "Some polarisation reaches 1 per μm at 6.28 eV, and at 6.36 eV all of them do, a spread of 0.09 eV. The first polarisation lies at 45° from c and the last along b, 90° apart.", "Up to 13 eV, the mean ε₂, smoothed by 0.1 eV, has peaks of 5.8 at 7.1 eV, 4.9 at 9.0 eV and 4.7 at 11.4 eV."]}, "run_times": {"this_property": ["HSE06 single point with band energies (12 atoms, 36 k-points, bands at 5 k-points): 18 s on 16 vCPUs (Intel Xeon).", "r²SCAN single point with independent-particle optics (12 atoms, 5×5×5 k-mesh, 88 bands, k·p interpolation between the k-points): 51 s on 4 vCPUs (Intel Xeon).", "r²SCAN single point with independent-particle optics (12 atoms, 5×5×5 k-mesh, 1 k-point for the optics, 32 empty bands): 25 s on 4 vCPUs (Intel Xeon).", "Together these used 9.9 vCPU-minutes."]}}